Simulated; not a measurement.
{"formula": "Sc8Zn", "space_group": "I4/mmm", "property": "relaxed structure and formation energy", "method": {"name": "r²SCAN", "program": "dft", "known_error": "On alloys and other crystals with few anions or none in our tests, it missed measured formation enthalpies by 0.05 eV per atom and volumes by 1.5% on average. Its competing phases and elements may have used any of our builds. Put on one zero, their energies agreed within 0.13 meV per atom in nine of ten, but about one magnetic run in fifty ended in another state."}, "notes": ["A learned potential took the relaxation's first steps, and DFT finished it. No distortion of lower symmetry was looked for, except any that an order of spins or orbitals brings, so the crystal may be unstable against one.", "The hull is built from a list of measured and predicted phases of these elements, in the same method. Most of those were relaxed by a learned potential and then loosely by DFT, which in a few left the potential's cell as it was.", "In our tests the cohesive energies of 22 transition metals missed by 0.4 eV per atom on average, and a compound carries its elements' errors in proportion.", "The states at the Fermi level are averaged over about 0.1 eV.", "A label such as Sc1 counts that element's sites, in the structure's order.", "The formation energy is relative to hcp Sc (ferromagnetic in r²SCAN, unlike the real metal; the moments lower that metal by about 40 meV per Sc atom) and hcp Zn.", "Our list of phases has no other structure of this formula, so none was compared.", "r²SCAN can give a metal moments that are too large, or that the real one lacks, and can choose the wrong order."], "caution": "Some of these results are doubtful; see the notes after them.", "structure": {"cell": {"a": 9.68, "c": 4.543}, "sites": [["Sc", "8h", 0.3394, 0.3394, 0], ["Sc", "8i", 0.3296, 0, 0], ["Zn", "2a", 0, 0, 0]], "relaxed_in": "r²SCAN", "before_relaxation": {"source": "a calculated one from the Alexandria database", "space_group": "I4/mmm", "cell": {"a": 9.636, "c": 4.497}, "sites": [["Sc", "8h", 0.3383, 0.3383, 0], ["Sc", "8i", 0.3311, 0, 0], ["Zn", "2a", 0, 0, 0]]}}, "values": {"formation_energy_eV_per_atom": 0.025, "energy_above_hull_meV_per_atom": 124, "cohesive_energy_eV_per_atom": 3.72, "band_gap_eV": 0.0, "states_at_fermi_level_per_eV_per_atom": 1.13, "unenhanced_sommerfeld_coefficient_mJ_per_K2_per_mol_of_atoms": 2.67, "density_g_per_cm3": 3.32, "volume_Å3_per_atom": 23.65, "magnetic_order": "ferrimagnetic", "kind_of_order_is_decided_in_this_method": false, "net_moment_μB_per_formula_unit": 2.85, "dimensions_of_bonding": 3, "is_polar": false, "nearest_neighbours_Å": {"Sc–Sc": 3.11, "Sc–Zn": 3.16}, "neighbours": {"Sc1": "10 Sc at 3.11 to 3.34 Å and 2 Zn at 3.16 Å [cuboctahedron]", "Sc2": "1 Zn at 3.19 Å and 11 Sc at 3.20 to 3.30 Å [cuboctahedron]", "Zn": "12 Sc (8 at 3.16 and 4 at 3.19 Å) [cuboctahedron]"}, "lowest_mixture_of_other_formulas": [{"formula": "Sc", "share_of_atoms": 0.667}, {"formula": "Sc2Zn", "space_group": "Pnma", "share_of_atoms": 0.333, "formation_energy_eV_per_atom": -0.295, "structure_is_from": "OQMD"}], "energy_above_that_mixture_meV_per_atom": 124}, "notes_on_the_results": {"notes": ["The magnetic order is undecided, since the lowest states are too close to rank with confidence.", "In its magnetic order, a distortion shifts atoms by up to 0.01 Å, which is averaged out in the structure that is given."]}, "run_times": {"relaxation_and_ground_state": ["The learned potential PET-MAD, first guess at the structure, which DFT may not use (9 atoms): 7 s on 4 vCPUs (AMD EPYC).", "r²SCAN single point, 21 runs: from 12 s (9 atoms, 160 k-points, light settings) to 79 s (9 atoms, 160 k-points, spin-polarised, light settings) on 4 vCPUs (Intel Xeon), summing to 16 min.", "r²SCAN single point, 13 runs (spin-polarised): from 9 s (18 atoms, 80 k-points, light settings) to 5.5 min (36 atoms, 192 k-points) on 16 vCPUs (Intel Xeon), summing to 12 min.", "r²SCAN relaxation, 3 runs (spin-polarised): from 15 s (9 atoms, 180 k-points, 6 steps) to 4.2 min (36 atoms, 48 k-points, 7 steps) on 16 vCPUs (Intel Xeon), summing to 5.8 min.", "r²SCAN single point, 4 runs (9 atoms, 160 k-points, spin-polarised, light settings): 73 s to 3.1 min each on 16 vCPUs (Intel Xeon), summing to 7.9 min.", "r²SCAN single point, 2 runs (9 atoms, 160 k-points, spin-polarised, light settings): 3.1 to 6.5 min each on 4 vCPUs (Intel Xeon).", "r²SCAN single point with band energies (18 atoms, 384 k-points, bands at 84 k-points, spin-polarised): 1.9 min on 16 vCPUs (Intel Xeon).", "Together these used 9.1 vCPU-hours."]}}